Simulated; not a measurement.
{"formula": "Sn3S2Cl2", "space_group": "C2/m", "property": "electric field gradients and quadrupole couplings", "method": {"name": "r²SCAN+rVV10", "program": "dft", "known_error": "In our tests on 74 crystals, 83 quadrupole couplings of various elements lay typically 10% from the measured ones, and within 25% four times in five, though small ones can be far off."}, "notes": ["The gradients are for atoms at rest. Vzz is the tensor's principal value of largest size. A coupling is the size of eQVzz/h, for the isotope's tabulated quadrupole moment Q (Stone, IAEA, INDC(NDS)-0833, 2021). A site's number counts its element's sites in the structure's order.", "Spin–orbit coupling is left out, which can move the gradients at and beside Sn. In our tests it moved some heavy elements' by next to nothing, and Bi's in Bi₂Se₃ by over half."], "caution": "The crystal's structure or ground state is in some doubt; see the notes after the results.", "values": {"sites": {"Sn1": {"Vzz_1e21_V_per_m2": -4.33, "asymmetry": 0.15}, "Sn2": {"Vzz_1e21_V_per_m2": -14.8, "asymmetry": 0.59}, "S": {"Vzz_1e21_V_per_m2": -2.92, "asymmetry": 0.46, "isotope": "33S", "quadrupole_coupling_size_MHz": 4.9, "highest_NQR_line_MHz": 2.54}, "Cl": {"Vzz_1e21_V_per_m2": -5.86, "asymmetry": 0.28, "Vzz_axis": "at 83° to its shortest bond (to Sn)", "isotope": "35Cl", "quadrupole_coupling_size_MHz": 11.6, "highest_NQR_line_MHz": 5.86}}}, "structure": {"cell": {"a": 15.612, "b": 4.011, "c": 6.166, "beta": 103.43}, "sites": [["Sn", "2a", 0, 0, 0], ["Sn", "4i", 0.2459, 0, 0.7684], ["S", "4i", 0.1607, 0, 0.3441], ["Cl", "4i", 0.4216, 0, 0.2132]], "relaxed_in": "r²SCAN+rVV10", "starting_structure": "a calculated one from the Alexandria database"}, "ground_state": {"method": "r²SCAN+rVV10", "program": "dft", "energy_above_hull_meV_per_atom": 55, "magnetic_order": "none"}, "notes_on_the_results": {"notes": ["By Löwdin's projections, Cl's p orbital along the axis of Vzz holds 1.90 electrons, and the two across it 1.77 each on average. These counts move charge from anions to cations, so they compare only between sites with like neighbours, and to about 0.03 electron. In our tests an imbalance of under 0.2 electron followed the gradient poorly.", "The remaining notes are on the crystal's structure and ground state.", "At its size, the gap in r²SCAN+rVV10 is typically 20 to 40% too narrow, by our tests, and can be under half the real one."]}, "run_times": {"this_property": ["r²SCAN+rVV10 single point with electric field gradients (7 atoms, 200 k-points): 24 s on 4 vCPUs (Intel Xeon).", "r²SCAN+rVV10 single point (7 atoms, 200 k-points): 33 s on 4 vCPUs (Intel Xeon).", "Together these used 3.8 vCPU-minutes."]}}